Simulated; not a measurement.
{"formula": "Bi12TiO20", "space_group": "I23", "property": "relaxed structure and ground state", "method": {"name": "r²SCAN", "program": "ABINIT 10.8.3", "in_general": "The crystal is relaxed with density functional theory in ABINIT, a plane-wave PAW code, using r²SCAN, a meta-GGA functional, with spin. DFT starts from a learned potential's guess (PET-MAD or PET-OMat) where that lies near the starting structure, and from the starting structure too where the guess goes far. A few collinear magnetic orders are tried wherever a moment survives, and the relaxation keeps the starting symmetry unless such an order lowers it. All this is at 0 K, for perfectly ordered crystals, without zero-point energy, spin–orbit coupling, a Hubbard U or long-range dispersion forces. ABINIT's PAW files are the JTH set, which was made with PBE.", "caveats": ["Spin–orbit coupling, which is left out, may narrow this gap. In our tests on 266 insulators with bismuth, pooled over methods from PBE and r²SCAN to hybrids and G₀W₀, it took 0.45 eV off the gap in the median, and up to 1.7.", "With this program's PAW files, the formation energies of some oxides, nitrides and fluorides lay 0.04 to 0.07 eV per atom from another program's in tests."]}, "values": {"volume_Å3_per_atom": 16.18, "density_g_per_cm3": 8.94, "formation_energy_eV_per_atom": -1.475, "band_gap_eV": 2.86, "least_direct_gap_eV": 3.26, "magnetic_order": "none"}, "structure": {"cell": {"a": 10.221}, "sites": [["Bi", "24f", 0.0157, 0.1769, 0.3188], ["Ti", "2a", 0, 0, 0], ["O", "8c", 0.1931, 0.1931, 0.1931], ["O", "8c", 0.3967, 0.3967, 0.3967], ["O", "24f", 0.0125, 0.3666, 0.7478]], "relaxed_in": "r²SCAN", "starting_structure": "a calculated one from the Materials Project", "before_relaxation": {"space_group": "I23", "cell": {"a": 10.18}, "sites": [["Bi", "24f", 0.0148, 0.1766, 0.3195], ["Ti", "2a", 0, 0, 0], ["O", "8c", 0.1941, 0.1941, 0.1941], ["O", "8c", 0.3961, 0.3961, 0.3961], ["O", "24f", 0.0114, 0.3679, 0.7515]]}}, "notes_on_the_results": {"notes": ["Relaxed Bi₁₂TiO₂₀: space group I23, 33 atoms in the primitive cell, 16.18 Å³ per atom, 8.94 g/cm³", "Neighbours: Bi has 5 O (3 at 2.08 to 2.23 and 2 at 2.60 to 2.63 Å) [1 more O at 3.14 Å]. Ti has 4 O at 1.83 Å [TiO₄ tetrahedron]. O1 has 3 Bi at 2.23 Å. O2 has 1 Ti at 1.83 Å and 3 Bi at 2.63 Å. O3 has 3 Bi (1 at 2.08, 1 at 2.22 and 1 at 2.60 Å, the nearest two 120° apart). The shortest Bi–Bi distance is 3.63 Å and Bi–Ti 3.73 Å.", "Formation energy: −1.475 eV per atom, from rhombohedral Bi (space group R-3m), ω-Ti (space group P6/mmm, lower in r²SCAN than its usual form) and O₂ molecules.", "Magnetism: no moments survive from a start with parallel spins.", "Band gap (r²SCAN): 2.86 eV, indirect, from Γ to H. The least direct gap is 3.26 eV, at a point near k = (0.6, 0.03, 0). Spin–orbit coupling, which is left out, may narrow this gap. In our tests on 266 insulators with bismuth, pooled over methods from PBE and r²SCAN to hybrids and G₀W₀, it took 0.45 eV off the gap in the median, and up to 1.7. Here k is in the reciprocal axes of the conventional cell."]}, "run_times": {"this_calculation": ["The learned potential PET-MAD, first guess at the structure, which DFT may not use (33 atoms): 13 s on 4 vCPUs (AMD EPYC).", "ABINIT, r²SCAN single point (33 atoms, 2×2×2 k-mesh, spin-polarised, light settings): 12 min on 16 vCPUs (AMD EPYC).", "The learned potential PET-OMat, finite-difference Hessian to precondition DFT's relaxation, 2 runs (33 atoms): 5 to 6 s each on 4 vCPUs (AMD EPYC).", "ABINIT, r²SCAN relaxation, 2 runs (33 atoms): 30 min (2×2×2 k-mesh, 4 steps) and 39 min (32 k-points, 3 steps) on 16 vCPUs (AMD EPYC).", "ABINIT, r²SCAN single point with band energies (33 atoms, 3×3×3 k-mesh, bands at 81 k-points): 41 min on 16 vCPUs (AMD EPYC).", "Together these used 32 vCPU-hours."]}}